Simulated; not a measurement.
{"formula": "K2PtH4", "space_group": "P4_2/mnm", "property": "Bader charges", "method": {"name": "r²SCAN, with Bader's analysis of the density", "program": "our DFT code", "known_error": "In our tests on over 100 crystals, our DFT code's and VASP's mean charges of an element differed by 0.01 e in the median, and by about 0.3 e at most, in perchlorates, where our DFT code's match a calculation with all the electrons."}, "notes": ["A Bader charge is not an oxidation state: in a salt it's usually smaller, and in an alloy it also counts how the atoms share the space.", "Our own script averages the atoms' charges, and gives any maximum of the density on a bond between two like atoms of a non-metal or metalloid to those atoms.", "The values leave out spin–orbit coupling.", "The remaining notes are on the crystal's structure and ground state.", "The gap in r²SCAN is typically 20 to 30% too narrow, by our tests.", "With spin–orbit coupling a gap in r²SCAN is usually too narrow, so it needn't be nearer the real one than the gap without."], "structure": {"cell": {"a": 5.583, "c": 8.107}, "sites": [["K", "4d", 0, 0.5, 0.25], ["Pt", "2a", 0, 0, 0], ["H", "4e", 0, 0, 0.2032], ["H", "4f", 0.2088, 0.2088, 0]], "relaxed_in": "r²SCAN", "starting_structure": "a calculated one from the Materials Project"}, "values": {"mean_charges_e": {"K": 0.82, "Pt": -0.25, "H": -0.35}, "mean_basin_volumes_Å3": {"K": 22.4, "Pt": 31.3, "H": 11.2}}, "ground_state": {"method": "r²SCAN", "program": "our DFT code", "energy_above_hull_meV_per_atom": 0, "magnetic_order": "none"}, "notes_on_the_results": {"notes": ["The basins leave out 4% of the cell, where the density is under 0.001 electrons per bohr³."]}, "run_times": {"this_property": ["Our DFT code, r²SCAN single point with Bader charges (14 atoms, 150 k-points): 11 s on 4 vCPUs (AMD EPYC)."]}}